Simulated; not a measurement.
{"formula": "C38H12F10N4", "space_group": "P-1", "property": "refractive index and optical absorption", "method": {"name": "r²SCAN+rVV10 by independent particles, moved to HSE06's gap, without excitons, local fields, phonons or spin–orbit coupling", "program": "dft", "known_error": "In our tests on three crystals of molecules or rare-gas atoms the refractive index was 6 to 9% too high, partly because their relaxed cells are denser than the measured ones."}, "notes": ["Local fields, which are strong in a molecule or a molecular ion, would lower the index most along its bonds, and can halve the birefringence.", "The onsets rest on HSE06's gap, which is too narrow in such crystals, and leave out excitons, which lower a real edge and so take back much of that error, or reverse it. In our two tests, that gap lay 0.3 and 0.4 eV above the measured edge of absorption.", "Coordinates of k are in the reciprocal axes of the conventional cell."], "caution": "The crystal's structure or ground state is in some doubt; see the notes after the results.", "values": {"refractive_index_at_long_wavelengths": 2.08, "electronic_permittivity": 4.35, "refractive_index_at_589_nm": 3.04, "refractive_index_at_589_nm_by_polarisation": {"at 19° from a": 1.74, "nearly perpendicular to the ab plane": 2.31, "at 26° from b": 4.41}, "birefringence_at_long_wavelengths": 0.808, "birefringence_at_589_nm": 2.669, "abbe_number": null, "onset_of_direct_absorption_at_1_per_μm_eV": 2.11, "onset_above_band_gap_eV": 0.14, "onset_of_direct_absorption_at_10_per_μm_eV": 2.15, "direct_absorption_at_589_nm_per_μm": 0, "efficiency_of_an_ideal_solar_cell_0.5_μm_thick_by_direct_absorption_percent": 18.9}, "structure": {"cell": {"a": 6.646, "b": 8.174, "c": 13.058, "alpha": 81.39, "beta": 75.68, "gamma": 84.1}, "sites": [["C", "2i", -0.0026, 0.2204, 0.1872], ["C", "2i", 0.0087, 0.655, 0.3325], ["C", "2i", 0.0119, 0.7642, 0.4921], ["C", "2i", 0.0341, 0.3105, 0.0857], ["C", "2i", 0.0661, 0.0541, 0.2029], ["C", "2i", 0.0911, 0.3147, 0.5649], ["C", "2i", 0.1381, 0.236, 0.9964], ["C", "2i", 0.1748, 0.9781, 0.1149], ["C", "2i", 0.2071, 0.0702, 0.0119], ["C", "2i", 0.2098, 0.7008, 0.285], ["C", "2i", 0.2146, 0.8077, 0.4479], ["C", "2i", 0.2746, 0.8147, 0.0975], ["C", "2i", 0.3029, 0.6814, 0.171], ["C", "2i", 0.3116, 0.7747, 0.3453], ["C", "2i", 0.3495, 0.8286, 0.9822], ["C", "2i", 0.4046, 0.525, 0.1513], ["C", "2i", 0.4246, 0.3949, 0.2342], ["C", "2i", 0.4873, 0.7421, 0.8108], ["C", "2i", 0.4906, 0.4609, 0.0526], ["H", "2i", 0.0212, 0.56, 0.9225], ["H", "2i", 0.0324, -0.011, 0.2829], ["H", "2i", 0.0863, 0.7189, 0.7451], ["H", "2i", 0.167, 0.3029, 0.9164], ["H", "2i", 0.3763, 0.4028, 0.3184], ["H", "2i", 0.4464, 0.8658, 0.7775], ["N", "2i", 0.3129, 0.9757, 0.933], ["N", "2i", 0.4464, 0.705, 0.9204], ["F", "2i", 0.0843, 0.2019, 0.4105], ["F", "2i", 0.0957, 0.4167, 0.7219], ["F", "2i", 0.2841, 0.3598, 0.5209], ["F", "2i", 0.3115, 0.8837, 0.5034], ["F", "2i", 0.504, 0.8216, 0.3036]], "relaxed_in": "r²SCAN+rVV10", "starting_structure": "a measured one from the Crystallography Open Database"}, "ground_state": {"method": "r²SCAN+rVV10", "program": "dft", "energy_above_hull_meV_per_atom": 354, "magnetic_order": "none"}, "notes_on_the_results": {"notes": ["Every transition is moved up by 0.47 eV, which makes the least direct gap 2.11 eV, as in HSE06. The band gap in HSE06 is 1.97 eV, and without phonons nothing is absorbed between the two.", "The transition across r²SCAN+rVV10's least direct gap, at a point near k = (0.12, −0.42, 0.21), is weak: its Kane energy 2|p|²/m is 0.44 eV, as a mean over polarisations. The first transition at that point whose mean Kane energy is 1 eV or more lies 1.72 eV higher. But absorption is strong just above that gap, so the transition across the least direct gap doesn't describe the edge.", "Some polarisation reaches 1 per μm at 2.11 eV, and at 2.32 eV all of them do, a spread of 0.21 eV. The first polarisation lies at 30° from b and the last at 19° from a, 86° apart.", "Up to 9 eV, the mean ε₂, smoothed by 0.1 eV, has peaks of 5.5 at 2.4 eV, 3.0 at 3.5 eV, 4.9 at 5.8 eV and 0.70 at 7.7 eV.", "The mean index doesn't rise from 656 nm to 486, where it is 2.48 and 2.45, so it has no Abbe number.", "Sunlight (AM1.5G) offers 15.3 mA/cm² above the band gap of 1.97 eV, of which a film 500 nm thick on a mirror, with no reflection at its front, absorbs 12.3 by direct transitions. With only the radiative loss of a perfect absorber with that gap, a film's efficiency would be 18.9%.", "The remaining notes are on the crystal's structure and ground state.", "Its volume ends 5% smaller than in the measured structure from which it began. The calculation leaves out thermal and zero-point expansion.", "In our tests on crystals of molecules, so narrow a gap in r²SCAN+rVV10 was typically 25 to 40% narrower than HSE06's, which may itself be too narrow."]}, "run_times": {"this_property": ["HSE06 single point with band energies (64 atoms, 18 k-points, bands at 8 k-points): 99 s on 32 vCPUs (Intel Xeon).", "r²SCAN+rVV10 single point with independent-particle optics (64 atoms, 30 k-points, 287 bands, k·p interpolation between the k-points): 50 s on 16 vCPUs (AMD EPYC).", "r²SCAN+rVV10 single point with independent-particle optics (64 atoms, 30 k-points, 1 k-point for the optics, 84 empty bands): 41 s on 16 vCPUs (AMD EPYC).", "Together these used 77 vCPU-minutes."]}}